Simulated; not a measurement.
{"formula": "CsZnVP6O18", "space_group": "P1", "property": "refractive index and optical absorption", "method": {"name": "r²SCAN+U by independent particles, moved to HSE06's gap, without excitons, local fields, phonons or spin–orbit coupling", "program": "dft", "known_error": "We have no test on magnets, and in our tests on 54 other crystals with direct gaps over 1.2 eV, it missed the refractive index measured below the gap by 3% on average."}, "notes": ["In a magnet one shift for all transitions is crude, and those within an ion's own shell, which colour many such crystals, are missing.", "The onsets share the error of HSE06's gap. In our tests on seven magnetic oxides of Ti or V, HSE06's gap was 0.9 to 2.2 eV wider than the measured one.", "Coordinates of k are in the reciprocal axes of the conventional cell.", "The remaining notes are on the crystal's structure and ground state.", "In our tests on oxides, the gap in r²SCAN with a U missed measured ones by 0.5 eV on average, and was about as often too wide as too narrow.", "r²SCAN+U can choose the wrong magnetic order, or give one to a crystal that really has none."], "caution": "Some of these results are doubtful; see the notes after them.", "structure": {"cell": {"a": 6.338, "b": 8.385, "c": 8.45, "alpha": 104.52, "beta": 106.38, "gamma": 101.29}, "sites": [["Cs", "1a", -0.034, 0.0062, 0.0013], ["Zn", "1a", 0.436, 0.8234, 0.2534], ["V", "1a", 0.475, 0.281, 0.8276], ["P", "1a", 0.3359, 0.6424, 0.8442], ["P", "1a", 0.3663, 0.8751, 0.6307], ["P", "1a", 0.5403, 0.2319, 0.4459], ["P", "1a", 0.5681, 0.4656, 0.2325], ["P", "1a", 0.9589, 0.3295, 0.7469], ["P", "1a", 0.9471, 0.776, 0.3238], ["O", "1a", 0.0739, 0.5221, 0.764], ["O", "1a", 0.1034, 0.8512, 0.5278], ["O", "1a", 0.0927, 0.7675, 0.2139], ["O", "1a", 0.1366, 0.2365, 0.7808], ["O", "1a", 0.3556, 0.7039, 0.6837], ["O", "1a", 0.4414, 0.0281, 0.7927], ["O", "1a", 0.399, 0.5633, 0.2012], ["O", "1a", 0.3584, 0.7928, -0.0098], ["O", "1a", 0.4178, 0.2477, 0.5748], ["O", "1a", 0.4464, 0.08, 0.2868], ["O", "1a", 0.4961, 0.5338, 0.8703], ["O", "1a", 0.5514, 0.3158, 0.0824], ["O", "1a", 0.5106, 0.8741, 0.5202], ["O", "1a", 0.5551, 0.4019, 0.3936], ["O", "1a", 0.8114, 0.3264, 0.8567], ["O", "1a", 0.7775, 0.8743, 0.2925], ["O", "1a", 0.8267, 0.5844, 0.313], ["O", "1a", 0.8055, 0.2517, 0.5456]], "relaxed_in": "r²SCAN+U (U = 1 eV on V)", "starting_structure": "a calculated one from the Materials Project"}, "values": {"refractive_index_at_long_wavelengths": 1.56, "electronic_permittivity": 2.42, "refractive_index_at_589_nm": 1.57, "refractive_index_at_589_nm_by_polarisation": {"at 49° from b": 1.55, "at 43° from c": 1.56, "at 44° from a": 1.59}, "birefringence_at_long_wavelengths": 0.032, "birefringence_at_589_nm": 0.035, "abbe_number": 66, "onset_of_direct_absorption_at_1_per_μm_eV": 4.96, "onset_above_band_gap_eV": 1.49, "onset_of_direct_absorption_at_10_per_μm_eV": 8.05, "direct_absorption_at_589_nm_per_μm": 0, "efficiency_of_an_ideal_solar_cell_0.5_μm_thick_by_direct_absorption_percent": 0.2}, "ground_state": {"method": "r²SCAN+U", "program": "dft", "energy_above_hull_meV_per_atom": 0, "magnetic_order": "ferromagnetic", "kind_of_order_is_decided_in_this_method": false}, "notes_on_the_results": {"notes": ["Every transition is moved up by 1.71 eV, which makes the least direct gap 3.53 eV, as in HSE06. The band gap in HSE06 is 3.47 eV, and without phonons nothing is absorbed between the two.", "The transition across r²SCAN+U's least direct gap, at a point near k = (−0.26, 0.17, 0.3), is forbidden or nearly so: its Kane energy 2|p|²/m is under 0.01 eV. No transition at that point up to 3.0 eV higher has a mean Kane energy of 1 eV.", "Direct absorption that is under 1 per μm, but can still matter in a thick piece, begins at the least direct gap of 3.53 eV.", "Some polarisation reaches 1 per μm at 3.53 eV, but from 3.70 to 4.93 eV none does, and only at 5.46 eV do they all. The first polarisation lies at 13° from a and the last nearly perpendicular to the bc plane, 37° apart. In between, the strongest absorption falls back to 0.00 per μm, at 3.85 eV.", "A weaker band lies below the main absorption, and the onset at 1 per μm may be either's.", "The remaining notes are on the crystal's structure and ground state.", "The magnetic order is undecided, since the lowest states are too close to rank with confidence."]}, "run_times": {"this_property": ["HSE06 single point with band energies (27 atoms, 24 k-points, bands at 5 k-points, spin-polarised): 3.4 min on 16 vCPUs (Intel Xeon).", "r²SCAN+U single point with independent-particle optics (27 atoms, 96 k-points, 24-point k-mesh for the optics, 176 bands, k·p interpolation between the k-points, spin-polarised): 2.3 min on 16 vCPUs (Intel Xeon).", "r²SCAN+U single point with independent-particle optics (27 atoms, 96 k-points, 1 k-point for the optics, 45 empty bands, spin-polarised): 2.9 min on 16 vCPUs (AMD EPYC).", "Together these used 2.3 vCPU-hours."]}}